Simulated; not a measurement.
{"formula": "Cu3Sn", "space_group": "Pmmn", "property": "surface energy and work function", "of": {"face": "(0 0 1)", "termination": "Sn, with Cu at 0.21 Å beneath it as cut"}, "method": {"name": "r²SCAN on a slab", "program": "dft", "known_error": "In our r²SCAN tests, work functions were 0.2 eV too low on average and up to 0.7 (37 faces of 16 crystals), and five elements' mean surface energies within 21% of measurement; compounds' are untested."}, "notes": ["The surface stress is rough: in our test on one face of a metal, it went from 0.8 to 1.9 N/m with the mesh and the thickness.", "The cut breaks 34.2 Cu–Sn (2.75 to 2.76 Å) and 17.1 Cu–Cu (2.96 Å) bonds per nm², for the two new faces together.", "The slab is bare and stoichiometric. A learned potential (PET-OMat) chose its cut and starting positions, from which r²SCAN relaxed it. A reconstruction may have been missed, and no other thickness was tried.", "The values leave out spin–orbit coupling.", "The remaining notes are on the crystal's structure and ground state.", "r²SCAN puts grey tin, the reference for Sn, about 0.1 eV per atom too far below white tin, the metal (against the real difference in Mehl et al., arXiv:2010.07168). So a metal's formation energy can be about 0.1 eV too high for each Sn atom, as our fit to measured intermetallics also finds, with a wide scatter. That changes its energy above the hull only where elemental Sn is a competing phase."], "caution": "The crystal's structure or ground state is in some doubt; see the notes after the results.", "structure": {"origin_choice": 2, "cell": {"a": 4.288, "b": 5.46, "c": 4.792}, "sites": [["Cu", "2a", 0.25, 0.25, 0.201], ["Cu", "4e", 0.25, 0.503, 0.6553], ["Sn", "2b", 0.25, 0.75, 0.1578]], "relaxed_in": "r²SCAN", "starting_structure": "a calculated one from the Materials Project", "slab": {"atoms": 24, "thickness_A": 14.4, "surface_cell": {"a": 4.29, "b": 5.46, "gamma": 90.0}}}, "values": {"surface_energy_J_per_m2": 0.89, "work_function_eV": 4.57, "tensile_surface_stress_averaged_over_directions_N_per_m": 2.6, "outer_atoms_move_out_from_slab_middle_A": {"Sn": 0.1}}, "ground_state": {"method": "r²SCAN", "program": "dft", "energy_above_hull_meV_per_atom": 32, "magnetic_order": "none"}, "notes_on_the_results": {"notes": ["The remaining notes are on the crystal's structure and ground state.", "Another structure of this formula, one from the Materials Project in space group P6_3/mmc, lies 5 meV per atom below the crystal."]}, "run_times": {"this_property": ["The learned potential PET-OMat, first guess at the structure, which DFT may not use (8 atoms): 9 s on 4 vCPUs (Intel Xeon).", "The learned potential PET-OMat, screening and relaxations of candidate slabs, 3 runs (at most 112 atoms): from 25 s (1 face) to 2.4 min (12 faces) on 16 vCPUs (AMD EPYC), summing to 3.7 min.", "r²SCAN relaxation in a fixed cell (24 atoms, 63 k-points, cell with vacuum, 4 steps): 1.7 min on 4 vCPUs (AMD EPYC).", "r²SCAN relaxation in a fixed cell, 4 runs (cell with vacuum): from 20 s (24 atoms, 56 k-points, 4 steps) to 2.1 min (48 atoms, 36 k-points, 5 steps) on 16 vCPUs (AMD EPYC), summing to 4.7 min.", "r²SCAN single point, 3 runs: from 26 s (8 atoms, 1,920 k-points) to 2.0 min (24 atoms, 130 k-points, cell with vacuum) on 4 vCPUs (Intel Xeon 6975P-C), summing to 2.9 min.", "r²SCAN single point, 6 runs: from 14 s (8 atoms, 1,872 k-points) to 2.4 min (48 atoms, 78 k-points, cell with vacuum) on 16 vCPUs (AMD EPYC), summing to 6.5 min.", "Together these used 4.3 vCPU-hours.", "These runs were for 5 cuts of its faces together."]}}